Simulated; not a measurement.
{"formula": "YPt3Al9", "space_group": "R32", "property": "electric field gradients and quadrupole couplings", "method": {"name": "r²SCAN", "program": "dft", "known_error": "These runs use's own PAW data, which differ from the ground state's."}, "notes": ["The gradients are for atoms at rest. Vzz is the tensor's principal value of largest size. A coupling is the size of eQVzz/h, for the isotope's tabulated quadrupole moment Q (Stone, IAEA, INDC(NDS)-0833, 2021). A site's number counts its element's sites in the structure's order.", "Spin–orbit coupling is left out, which can move the gradients at and beside Pt. In our tests it moved some heavy elements' by next to nothing, and Bi's in Bi₂Se₃ by over half.", "We haven't compared a gradient at Pt with measurement, so the known error doesn't cover it."], "caution": "Some of these results are doubtful; see the notes after them.", "values": {"sites": {"Y": {"Vzz_1e21_V_per_m2": 0.71, "asymmetry": 0.0}, "Pt": {"Vzz_1e21_V_per_m2": 4.24, "asymmetry": 0.09, "Vzz_axis": "towards a neighbouring Al"}, "Al1": {"Vzz_1e21_V_per_m2": -0.02}, "Al2": {"Vzz_1e21_V_per_m2": -0.16, "asymmetry": 0.0, "isotope": "27Al", "quadrupole_coupling_size_MHz": 0.553, "highest_NQR_line_MHz": 0.166}, "Al3": {"Vzz_1e21_V_per_m2": 0.43, "asymmetry": 0.0, "isotope": "27Al", "quadrupole_coupling_size_MHz": 1.51, "highest_NQR_line_MHz": 0.452}, "Al4": {"Vzz_1e21_V_per_m2": -6.71, "asymmetry": 0.02, "isotope": "27Al", "quadrupole_coupling_size_MHz": 23.8, "highest_NQR_line_MHz": 7.13}, "Al5": {"Vzz_1e21_V_per_m2": 1.73, "asymmetry": 0.13, "isotope": "27Al", "quadrupole_coupling_size_MHz": 6.12, "highest_NQR_line_MHz": 1.83}, "Al6": {"Vzz_1e21_V_per_m2": 3.74, "asymmetry": 0.02, "isotope": "27Al", "quadrupole_coupling_size_MHz": 13.3, "highest_NQR_line_MHz": 3.98}}}, "structure": {"cell": {"a": 7.468, "c": 28.26}, "sites": [["Y", "6c", 0, 0, 0.1669], ["Pt", "18f", 0, 0.3411, 0.5815], ["Al", "6c", 0, 0, 0.0507], ["Al", "6c", 0, 0, 0.2832], ["Al", "6c", 0, 0, 0.385], ["Al", "9d", 0.3329, 0, 0], ["Al", "9e", 0.2041, 0, 0.5], ["Al", "18f", -0.0001, 0.6719, 0.4357]], "relaxed_in": "r²SCAN", "starting_structure": "a guess, made by putting other elements into a known structure and scaling its cell"}, "ground_state": {"method": "r²SCAN", "program": "dft", "energy_above_hull_meV_per_atom": 0, "magnetic_order": "none"}, "notes_on_the_results": {"notes": ["At Pt, a coarser mesh of k-points changes the gradient by 6%.", "Among the atoms of Pt, Vzz lies along 6 different directions.", "By Löwdin's projections in the DFT code, Pt's d orbitals hold 8.98 electrons, and dxy + dx²−y² − (dxz + dyz)/2 − dz² is +0.02, with z along the axis of Vzz. These counts move charge from anions to cations, so they compare only between sites with like neighbours, and to about 0.03 electron. A positive imbalance makes Vzz more positive, but uneven p orbitals, which aren't counted, often outweigh it.", "The gradient at Pt is what is left of large parts that cancel.", "At Y, Al1, Al2, Al3, Al4, Al5 and Al6, a coarser mesh of k-points may change the gradient by up to a quarter, or by 0.04 × 10²¹ V/m² where it is small.", "At Al1 the asymmetry comes out as 0.00, and 27Al's coupling and highest NQR line as 0.076 and 0.023 MHz. Only Vzz is given as a value, and it shows only that the gradient is near zero, since in a metal so small a one may be mostly the k-mesh's noise."]}, "run_times": {"this_property": ["r²SCAN single point with electric field gradients (26 atoms, 245 k-points): 2.5 min on 4 vCPUs (Intel Xeon).", "r²SCAN single point with electric field gradients on a coarser k-mesh as a check (26 atoms, 196 k-points): 1.7 min on 4 vCPUs (Intel Xeon).", "r²SCAN single point (26 atoms, 196 k-points): 33 s on 16 vCPUs (Intel Xeon).", "Together these used 26 vCPU-minutes."]}}